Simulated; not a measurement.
{"formula": "TiS3", "space_group": "Cmcm", "property": "dielectric response", "method": {"name": "r²SCAN perturbation theory for the field, and r²SCAN+rVV10 finite displacements for the vibrations, at 0 K", "program": "dft", "known_error": "In our tests against measurements, in r²SCAN, electronic permittivities over 5, in transition metals' compounds, were typically 16% too high (12 crystals), and static ones under 20 in those compounds were 13% off (10, mostly measured at room temperature)."}, "notes": ["In our tests on crystals that have gaps under 1.5 eV and no Pb or Bi, the electronic permittivity was up to 40% off.", "The indices and the reflectance, at normal incidence, hold well below the gap and above the vibrations, and the polarisability is by Clausius and Mossotti's relation. A single permittivity is a mean over directions, and the single index and the reflectance follow from the mean electronic permittivity. The principal indices are listed lowest first, and the birefringence is their spread.", "Tensors have x along a and y in the plane of a and b, and a Born tensor is that of the atom at its site's listed position, with a row for each direction of the field. An element's sites are numbered in the structure's order.", "The listed frequencies are harmonic, at Γ and transverse, with each degenerate set given once. Stability away from Γ wasn't calculated."], "caution": "Some of these results are doubtful; see the notes after them.", "values": {"static_permittivity": 13.3, "electronic_permittivity": 9.56, "ionic_permittivity": 3.73, "refractive_index": 3.09, "principal_refractive_indices": [2.531, 3.088, 3.567], "birefringence": 1.036, "reflectance_below_the_gap": 0.261, "electronic_polarisability_Å3_per_formula_unit": 13.3, "static_permittivity_tensor": [[11.2, 0, 0], [0, 6.72, 0], [0, 0, 21.9]], "electronic_permittivity_tensor": [[9.54, 0, 0], [0, 6.41, 0], [0, 0, 12.7]], "born_charges_e": [{"site": "Ti", "mean": 3.11, "tensor": [[2.16, 0, 0], [0, 1.45, 0], [0, 0, 5.72]]}, {"site": "S1", "mean": -1.73, "tensor": [[-1.76, 0, 0], [0, -0.79, 0], [0, 0, -2.65]]}, {"site": "S2", "mean": -0.69, "tensor": [[-0.2, -0.08, 0], [-0.65, -0.33, 0], [0, 0, -1.53]]}], "infrared_active_frequencies_cm-1": [120, 211, 215, 273, 299, 331, 401, 561], "permittivity_that_each_adds": [0.0, 0.3, 0.01, 3.05, 0.01, 0.27, 0.07, 0.03], "other_optical_frequencies_cm-1": [70, 83, 93, 114, 119, 177, 222, 269, 297, 301, 305, 371, 569], "highest_polar_longitudinal_frequency_cm-1": 565}, "measured": ["Measured on TiS3 (monoclinic, P21/m): highest zone-centre phonon 556 cm⁻¹ (300 K, Raman spectroscopy)."], "structure": {"cell": {"a": 4.993, "b": 17.749, "c": 3.404}, "sites": [["Ti", "4c", 0, 0.175, 0.25], ["S", "4c", 0, 0.7253, 0.25], ["S", "8g", 0.204, 0.9095, 0.25]], "relaxed_in": "r²SCAN+rVV10", "starting_structure": "a calculated one from the Alexandria database"}, "ground_state": {"method": "r²SCAN+rVV10", "program": "dft", "energy_above_hull_meV_per_atom": 5, "magnetic_order": "none"}, "notes_on_the_results": {"notes": ["Light that passes straight through the layers has indices of 3.088 and 3.567, which differ by 0.479. The least direct gap is only 0.40 eV in r²SCAN+rVV10, whose gaps are usually too narrow, so the electronic permittivity and the figures that grow with it may be too large. In our tests r²SCAN's ε∞ was 7% above measurement in GaAs, but 29% in Cu₂O, whose band edge has d states.", "For a field straight across the layers the static permittivity is 6.72. Of the 3.73 that the ions add to the mean permittivity, 3.05 comes from the vibration at 273 cm⁻¹ (kinetic energy 66% Ti and 34% S) and 0.30 from that at 211 cm⁻¹ (98% S). The polar vibrations' mean frequency, weighted by what each adds and taken over inverse squares, is 271 cm⁻¹.", "The lowest optical vibration's kinetic energy is 95% S, and the highest one's 98% S.", "The structure's symmetry forbids piezoelectricity.", "The remaining notes are on the crystal's structure and ground state.", "The crystal lies 5 meV per atom above another structure of this formula, a measured one (COD 1520546) in space group P2_1/m.", "In r²SCAN+rVV10, a gap as narrow as this crystal's is often half the real one, or less."]}, "run_times": {"this_property": ["r²SCAN+rVV10 finite-difference Γ-point phonons with their ground state (8 atoms, 288 k-points): 40 s on 16 vCPUs (AMD EPYC).", "r²SCAN DFPT permittivity and Born charges with their ground state (8 atoms, 288 k-points, further k-points of its own for the field's response): 39 s on 16 vCPUs (AMD EPYC).", "Together these used 21 vCPU-minutes."]}}